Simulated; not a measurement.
{"formula": "ScAu", "space_group": "Pm-3m", "property": "relaxed structure and ground state", "method": {"name": "LDA", "program": "dft", "in_general": "The crystal is relaxed with density functional theory in a plane-wave PAW code, using LDA, the local density approximation, with spin. DFT starts from a learned potential's guess (PET-MAD or PET-OMat) where that lies near the starting structure, and from the starting structure too where the guess goes far. A few collinear magnetic orders are tried wherever a moment survives, and the relaxation keeps the starting symmetry unless such an order lowers it. All this is at 0 K, for perfectly ordered crystals, without zero-point energy, spin–orbit coupling, a Hubbard U or long-range dispersion forces.", "caveats": ["Its PAW files were made for PBE, and in tests two programs' LDA formation energies typically differed by 0.01 eV per atom, and by 0.02 in oxides."]}, "structure": {"cell": {"a": 3.32}, "sites": [["Sc", "1a", 0, 0, 0], ["Au", "1b", 0.5, 0.5, 0.5]], "relaxed_in": "LDA", "starting_structure": "a measured one from the Crystallography Open Database", "before_relaxation": {"space_group": "Pm-3m", "cell": {"a": 3.37}, "sites": [["Sc", "1a", 0, 0, 0], ["Au", "1b", 0.5, 0.5, 0.5]]}}, "values": {"volume_Å3_per_atom": 18.3, "density_g_per_cm3": 10.97, "formation_energy_eV_per_atom": -0.857, "band_gap_eV": 0.0, "magnetic_order": "none"}, "measured": ["Measured at an unlisted temperature: a = 3.370 Å (Transactions of the Metallurgical Society of AIME 224, 1082, 1962; COD 1510291). The relaxed volume is 4.4% smaller."], "notes_on_the_results": {"notes": ["Relaxed ScAu: space group Pm-3m, 2 atoms in the primitive cell, 18.30 Å³ per atom, 10.97 g/cm³", "Neighbours: Sc has 8 Au at 2.88 Å and 6 Sc at 3.32 Å. Au has 8 Sc at 2.88 Å and 6 Au at 3.32 Å.", "Formation energy: −0.857 eV per atom, from hcp Sc (space group P6_3/mmc) and fcc Au (space group Fm-3m).", "Magnetism: no moments. No lower state came from starting with parallel or opposed spins.", "Band gap (LDA): none, so it is a metal. The density of states at the Fermi level, averaged over about 0.1 eV, is 0.76 per eV per atom."]}, "run_times": {"this_calculation": ["LDA single point, 9 runs: from 1 s (2 atoms, 256 k-points, spin-polarised) to 6 s (4 atoms, 1,024 k-points, spin-polarised, light settings) on 4 vCPUs (AMD EPYC), summing to 20 s.", "LDA relaxation, 2 runs (2 atoms): 4 s (2,916 k-points, 5 steps) and 5 s (5,488 k-points, 4 steps) on 4 vCPUs (AMD EPYC).", "LDA single point with band energies (2 atoms, 1,372 k-points, bands at 204 k-points): 1 s on 4 vCPUs (AMD EPYC).", "Together these used 2.0 vCPU-minutes."]}}